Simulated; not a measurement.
{"property": "formation energy and charge levels of a defect in a 2D semiconductor or insulator", "host": "monolayer InSe (GaSe type)", "formula": "InSe", "defect": "O on a site of Se", "symbol": "O_Se", "series": ["Atoms on a site of Se, in monolayer InSe, with what is put in changing", "Monolayers with O on the site of an anion, with the host changing"], "method": "Plane-wave PAW DFT in our DFT code, on a free-standing monolayer that repeats only in its plane, with no symmetry and no vibrations. r²SCAN+rVV10 made 64 rough relaxations in a cell of 36 sites at one k-point, from different sites, remade bonds, random moves and net spins, and from the lowest neutral shapes among 120 relaxations in the learned potential PET-MAD and in another. r²SCAN+rVV10 relaxed the lowest few at each charge in the main cell of 144 sites at Γ, and HSE06, which has no dispersion here, relaxed the lowest few of those, and each charge's shape at the next. r²SCAN+rVV10 also tried HSE06's lowest. rev-vdW-DF2 relaxed only r²SCAN+rVV10's lowest, or failing that HSE06's. Each of these three functionals has its own lattice, which is held. Forces were brought under 0.025 eV/Å. The charges from −2 to +2 were tried. The screened hybrid is a single point on HSE06's structure. It is r²SCAN with a share of exact exchange that follows the sheet's calculated screening, from 14% at short range to 100% at long range. Spin–orbit coupling is only in the values that name it, which are single points with any moment along the normal. Each listed charge's lowest state in the main cell was tested by our DFT code's search for lower electronic states. A charged cell is corrected to a lone defect by our own form of the dielectric-slab correction (after Komsa and others, Phys. Rev. X 4, 031044), with r²SCAN+rVV10's static polarisabilities and the far atoms' potentials.", "lab_check_and_known_error": "This kind missed its lab check for levels, sites and ionisation energies, and passed it for the type of doping. The levels were measured by tunnelling in Mo and W dichalcogenides on substrates, while these sheets are free, and are themselves uncertain by 0.1 to 0.35 eV. With spin–orbit shifts added, HSE06's one-electron levels missed 21 measured depths by 0.30 eV on average (14% of the gap, against a mark of 10%), mostly by being shallower, and ordered 87% of clearly different pairs rightly. Its charge transition levels missed 12 by 0.29 eV (15%), the screened hybrid's by 0.27 (14%), and both ordered only 55% rightly. HSE06 had the measured type of doping in 24 of 26 cases, and the site, shape or spin in 10 of 14, some of them measured on thicker crystals, and two hosts' ionisation energies missed by 3% on average. Before doubtful measurements were set aside those were 25 of 29, 10 of 15 and, for three hosts, 6%. No formation energy was checked against a measurement. In r²SCAN+rVV10, and mostly in Mo and W dichalcogenides, a cell about twice as large moved formation energies and levels by 0.02 eV on average (under 1% of the mean energy or gap), though a shallow carrier's can move by 0.2. In that functional VASP repeated 49 formation energies to 0.02 eV on average (0.7% of their mean size), and 99 levels to under 0.01 eV (0.3% of the gap). In 59 cases from across this kind, a search with three times the starts found an HSE06 state that was over 0.1 eV lower (4% of a typical gap) at 10 of 195 charges, by up to 0.85 eV, though at none in a Mo or W dichalcogenide.", "definitions": "A defect counts as named while its guests stay near their sites and no other atom leaves its own by most of a bond. Other defects of the same atoms, such as swaps, weren't searched in full. Charge transition levels are thermodynamic, between the lowest shapes and spins found at each charge, and include the weakly screened energy of charging a sheet in vacuum. Of the band gaps, only the screened hybrid's and G₀W₀'s have that energy too, so a level just beyond another method's edge (a negative depth) can be inside a free sheet's gap. The screened hybrid's depths can be a few tenths of an eV too large, as its gap is mostly wider than G₀W₀'s and lacks spin–orbit coupling. A substrate or a dielectric would narrow the gap, and make donors and acceptors shallower. A carrier spreads over the cell if its mean weight on the outer half of the atoms is over 60% of that on all. A charge that is only such a carrier isn't counted, and a method that doesn't hold a charge has no value for its levels. A defect that is positive at mid-gap acts as a donor, and one that is negative as an acceptor, while a neutral one may still be a deep trap. There two charges are given where a level lies within 0.1 eV, and a neutral defect's spread carrier counts as given up. The screening length is 2π times the in-plane polarisability. One-electron levels are Kohn–Sham eigenvalues above that method's valence band, aligned by the far atoms with no charge correction. They're among the ten bands on either side of the last filled one, less those that spread over the cell. Without spin or spin–orbit coupling each holds two electrons. HSE06's solid reservoirs have r²SCAN+rVV10's cells, which are scaled to its own minimum unless they hold layers, chains or molecules. In a limit that is rich in one of the host's elements, the monolayer sets the other's, and no further compound is considered. A method in which the monolayer is unstable against its elements has no such limits. Heights count from the bent sheet, and nearest atoms are in Å from the defect's middle, with z along the normal. Moments are Hirshfeld's. A small v is a vacancy.", "notes": ["In r²SCAN+rVV10 the level to the charge +2 lies well inside the valence band, and isn't listed.", "At the charge +1, r²SCAN+rVV10 didn't hold a further hole at the defect.", "At the charge -1, r²SCAN+rVV10 didn't hold a further electron at the defect.", "At the charge -2, r²SCAN+rVV10 didn't hold a further electron at the defect."], "host_values": {"lattice_constants_Å": {"HSE06": [4.039], "r²SCAN+rVV10": [4.007], "rev-vdW-DF2": [4.049]}, "bonds_in_HSE06_Å": {"In–Se": [2.65], "In–In": [2.8]}, "band_gap_eV": {"HSE06": 2.27, "screened hybrid": 3.18, "r²SCAN+rVV10": 2.07, "rev-vdW-DF2": 1.46, "r²SCAN+rVV10 with spin–orbit coupling": 2.05, "G₀W₀ from r²SCAN, on HSE06's structure": 3.02}, "valence_band_from_the_vacuum_eV": {"HSE06": -6.43, "screened hybrid": -6.95, "r²SCAN+rVV10": -6.27, "rev-vdW-DF2": -6.16, "r²SCAN+rVV10 with spin–orbit coupling": -6.24}, "static_screening_length_in_r²SCAN+rVV10_Å": 40.1, "carriers_trapped_by_the_perfect_sheet": {"about": "In the same cells and methods, the sheet with no defect was searched for a pair of holes or of electrons that traps itself, from joined atoms and broken bonds, and in HSE06 for a single carrier, from a few distortions. A positive depth means that they are lower trapped than in the band, and a negative one that the state is metastable. No barrier to trapping was calculated, and none of this was checked against a measurement.", "states": [{"carriers": "a hole", "structure_in_HSE06": "No bond is made or broken. The largest moment is 0.09 μB, on Se.", "transition": "(+1/0)", "above_the_valence_band_eV": {"HSE06": -0.24, "screened hybrid": 0.2}}, {"carriers": "two holes", "structure_in_HSE06": "One In lies 1.09 Å outwards from a site of In, with 3 Se at 2.52 Å. One In lies 1.09 Å outwards from a site of In, with 3 Se at 2.52 Å. Those two sites are 2.80 Å apart, one above the other.", "transition": "(+2/0)", "above_the_valence_band_eV": {"HSE06": -0.41, "screened hybrid": -0.05, "r²SCAN+rVV10": -0.74}}]}, "formation_energy_eV_per_formula_unit": {"HSE06": -1.29, "r²SCAN+rVV10": -1.2, "rev-vdW-DF2": -0.89}}, "formation_energy_when_neutral_eV": {"from O₂ gas and solid Se (P3_121)": {"HSE06": -0.67, "r²SCAN+rVV10": -1.07, "rev-vdW-DF2": -1.15}, "on the two limits": "They are lower bounds, since a guest's own compounds with the host's elements may form first, which can raise them by several eV.", "In-rich, with O from O₂ gas": {"HSE06": -1.96, "r²SCAN+rVV10": -2.27, "rev-vdW-DF2": -2.04}, "Se-rich, with O from O₂ gas": {"HSE06": -0.67, "r²SCAN+rVV10": -1.07, "rev-vdW-DF2": -1.15}}, "charge_with_the_Fermi_level_at_mid_gap": {"HSE06": "0", "screened hybrid": "0", "r²SCAN+rVV10": "0", "rev-vdW-DF2": "0"}, "charges_stable_within_the_gap": {"HSE06": [0], "screened hybrid": [0]}, "charge_transition_levels": [], "agreement_of_the_methods": "HSE06, r²SCAN+rVV10 and rev-vdW-DF2 agree on the sign of the formation energy from the elements, and span 0.48 eV, or 42% of the largest. HSE06, screened hybrid, r²SCAN+rVV10 and rev-vdW-DF2 agree on its charge at mid-gap.", "states": [{"charge": 0, "method": "HSE06", "net_spin_μB": 0, "structure": "One O lies 0.79 Å inwards from a site of Se, with 3 In at 2.15 Å.", "Bader_charges_e": ["O -1.27"], "one_electron_levels_in_the_gap_eV": {"HSE06": [], "r²SCAN+rVV10 with spin–orbit coupling": []}, "nearest_atoms": ["O 0.00 0.00 1.74", "In 0.00 -2.08 1.24", "In 1.81 1.04 1.24", "In -1.81 1.04 1.24", "Se 3.89 0.00 2.55", "Se -3.89 0.00 2.55", "Se -1.94 -3.37 2.55", "Se -1.94 3.36 2.56", "Se 1.94 -3.37 2.55", "Se 1.94 3.36 2.56", "In -1.98 1.14 -1.56", "In 1.98 1.14 -1.56", "In 0.00 -2.28 -1.56"]}], "run_times": ["r²SCAN+rVV10 single point in our DFT code (36 atoms): 12 s on 4 vCPUs (AMD EPYC).", "r²SCAN+rVV10 rough relaxations of the search, up to eight in turn, in our DFT code, 15 runs (36 atoms): 22 to 1,022 s each on 4 vCPUs (AMD EPYC, Intel Xeon).", "relaxations with a learned potential, and not DFT (36 atoms): 8 s on one shared H100.", "relaxations with the learned potential PET-MAD, and not DFT (36 atoms): 51 s on 16 vCPUs (Intel Xeon).", "r²SCAN+rVV10 single point in our DFT code, 3 runs (144 atoms): 92 to 102 s each on 16 vCPUs (AMD EPYC).", "r²SCAN+rVV10 relaxation in our DFT code, 5 runs (144 atoms): 139 to 731 s each on 16 vCPUs (AMD EPYC, Intel Xeon).", "r²SCAN+rVV10 relaxation in our DFT code, in which at least one calculation stopped for want of memory, 2 runs (144 atoms): 96 to 137 s each on 16 vCPUs (AMD EPYC).", "r²SCAN+rVV10 relaxation in our DFT code (144 atoms): 23 s on one H100.", "HSE06 single point in our DFT code (144 atoms): 19 s on one H100.", "HSE06 relaxation in our DFT code (144 atoms): 16 s on one H200.", "r²SCAN+rVV10 relaxation in our DFT code (144 atoms): 19 s on one H200.", "HSE06 search for a lower electronic state in our DFT code (144 atoms): 80 s on one H200.", "r²SCAN+rVV10 search for a lower electronic state in our DFT code, in which at least one calculation stopped for want of memory (144 atoms): 178 s on 16 vCPUs (AMD EPYC).", "r²SCAN+rVV10 search for a lower electronic state in our DFT code (144 atoms): 18 s on one H200.", "screened hybrid single point in our DFT code (144 atoms): 60 s on one H200.", "screened hybrid single point with a search for a lower electronic state in our DFT code (144 atoms): 89 s on one H200.", "rev-vdW-DF2 single point in our DFT code (144 atoms): 96 s on 16 vCPUs (AMD EPYC).", "rev-vdW-DF2 relaxation with a search for a lower electronic state in our DFT code (144 atoms): 95 s on 16 vCPUs (AMD EPYC).", "r²SCAN+rVV10 spin–orbit single point in our DFT code (144 atoms): 19 s on one H200.", "r²SCAN+rVV10 spin–orbit single point with a search for a lower electronic state in our DFT code (144 atoms): 20 s on one H200."]}